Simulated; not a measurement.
{"formula": "Ba2SrTi3O9", "space_group": "Cmm2", "property": "lattice thermal conductivity", "of": {"temperature_K": 300}, "method": {"name": "harmonic phonons by finite displacements in r²SCAN", "program": "Our DFT code for the forces and phonopy 4.13 for the interpolation, with our own scripts for the force constants and sums", "known_error": "In our tests of r²SCAN, 11 of 136 crystals with a measured structure had an imaginary mode, and in 7 crystals whose lowest mode was at 20i to 73i cm⁻¹, VASP's lay within 9 cm⁻¹ of it."}, "notes": ["The remaining notes are on the crystal's structure and ground state.", "The gap in r²SCAN is typically 20 to 30% too narrow, by our tests."], "caution": "Some of these results are doubtful; see the notes after them.", "structure": {"cell": {"a": 5.593, "b": 16.755, "c": 4.038}, "sites": [["Ba", "4e", 0, 0.333, 0], ["Sr", "2a", 0, 0, 0.0118], ["Ti", "2b", 0, 0.5, 0.5161], ["Ti", "4e", 0, 0.1647, 0.5159], ["O", "2b", 0, 0.5, 0.971], ["O", "4c", 0.25, 0.25, 0.4844], ["O", "4e", 0, 0.1629, 0.9717], ["O", "8f", 0.2469, 0.0817, 0.4788]], "relaxed_in": "r²SCAN", "starting_structure": "a calculated one from the Materials Project"}, "values": {"conductivity_W_per_m_K": null}, "ground_state": {"method": "r²SCAN", "program": "our DFT code", "energy_above_hull_meV_per_atom": 6, "magnetic_order": "none"}, "notes_on_the_results": {"notes": ["No conductivity was calculated, since the Boltzmann equation needs every phonon to be real.", "There are imaginary modes at 3 of the 6 wavevectors that were calculated. The lowest calculated mode is 111i cm⁻¹ at Γ. It has 57% of its kinetic energy on O and 42% on Ti, and moves the atoms mostly along a. O moves furthest. So the crystal would distort at 0 K, unless zero-point motion prevents it. Heat can make such a structure stable, which harmonic phonons can't show."]}, "run_times": {"this_property": ["Our DFT code, r²SCAN single point (15 atoms, 144 k-points): 29 s on 4 vCPUs (AMD EPYC).", "Our DFT code, r²SCAN single point, 116 runs: from 7 s (15 atoms, 144 k-points) to 49 s (30 atoms, 72 k-points) on 16 vCPUs, summing to 48 min.", "Our DFT code, r²SCAN DFPT permittivity and Born charges with their ground state (15 atoms, 80 k-points, further k-points of its own for the field's response): 25 s on 16 vCPUs (AMD EPYC).", "phonopy, phonon spectrum and thermal properties from given force constants (15 atoms): 4 s on 4 vCPUs (AMD EPYC).", "phonopy, phonon density of states from given force constants (15 atoms): 3 s on 4 vCPUs (AMD EPYC).", "Together these used 13 vCPU-hours."]}}